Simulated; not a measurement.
{"formula": "Y2(CN2)3", "space_group": "R-3c", "property": "point defect", "of": {"defect": "O on N's site"}, "method": {"name": "DD-RSH-CAM supercell at one k-point, with the atoms held where r²SCAN left them after a search in PBEsol, and corrected for its size", "program": "VASP 6.6.1, with our DFT code for the band gap and the permittivities, and pydefect 0.10.1 for the correction", "known_error": "Seventeen donors' levels were 0.19 eV from measured ones on average, but the six deeper than 0.1 eV were 0.4 off and the worst 1.7."}, "notes": ["Charges from +1 to −1 were calculated, in a supercell of 66 atoms whose images lie 10.6 Å apart. There, at one mean-value k-point, away from Γ, VASP relaxed eleven defect structures with PBEsol, and then, with r²SCAN, the best at each charge that the defect held. A relaxation stops, often at its first step in the second functional, once it is predicted to gain under 4 meV more in the first or 8 meV in the second, and that gain is counted. One that runs out of steps may have up to 50 meV left. The size correction (after Kumagai and Oba) uses a static permittivity of 6.0 to 12.7 by axis.", "Only the nearest neighbours are listed, so longer bonds may be left out.", "The remaining notes are on the crystal's structure and ground state.", "The gap in r²SCAN is typically 20 to 30% too narrow, by our tests."], "caution": "Some of these results are doubtful; see the notes after them.", "structure": {"cell": {"a": 6.451, "c": 29.738}, "sites": [["Y", "12c", 0, 0, 0.1635], ["C", "18e", 0.2926, 0, 0.25], ["N", "36f", 0.0065, 0.4143, 0.9553]], "relaxed_in": "r²SCAN", "starting_structure": "a calculated one from the Materials Project"}, "values": {"host_band_gap_eV": 6.74, "stable_charges": [1, -1], "transition_levels": [{"charges": "+1/-1", "above_valence_band_eV": 4.4, "below_conduction_band_eV": 2.34}]}, "ground_state": {"method": "r²SCAN", "program": "our DFT code", "energy_above_hull_meV_per_atom": 7, "magnetic_order": "none"}, "notes_on_the_results": {"notes": ["VASP then ran DD-RSH-CAM on three of the defect's structures and on the perfect cell, with the atoms held. Those are the states that were stable in r²SCAN or might become so, and the hybrid hasn't tested any other charge. The valence-band top is the perfect cell's highest level, moved by r²SCAN's step from its k-point to the true top, and the gap of 6.7 eV is DD-RSH-CAM's by our DFT code. DD-RSH-CAM's share of exact exchange falls from 100% at short range to 28% at long range, which is the inverse of the crystal's electronic permittivity, and is half way between at 0.4 Å.", "As the Fermi level rises through the gap, the defect's charge goes from +1 to −1. (+1/−1) lies 4.40 eV above the valence-band top and 2.34 eV below the conduction-band bottom. It takes more than one electron at once (negative U), and there the charge 0 lies 0.22 eV higher.", "Counting from the valence-band top, the study from r²SCAN's energies, in HSE06's gap of 5.2 eV, has (+1/−1) at 3.23 eV. That puts (+1/−1) 2.00 eV below HSE06's conduction-band bottom.", "At a charge of +1, it has 1 C at 1.22 Å, where N had 1 C at 1.22 Å. At a charge of −1, it has 2 Y at 2.03 Å, where N had 1 C at 1.22 Å (of which 1 C is now 2.56 Å away), and lies 0.6 Å off the site, and one C atom has moved 1.3 Å off its site.", "At a charge of −1, DD-RSH-CAM leaves a force of 1.4 eV/Å, net of any in the perfect cell, on an atom, so that state might gain up to some tenths of an eV by relaxing.", "The remaining notes are on the crystal's structure and ground state.", "The crystal lies 7 meV per atom above another structure of this formula, one built by analogy with a form of Tm₂C₃N₆, in space group C2/m."]}, "run_times": {"this_property": ["Our DFT code, r²SCAN DFPT permittivity and Born charges with their ground state (22 atoms, 36 k-points, further k-points of its own for the field's response): 16 s on 16 vCPUs (AMD EPYC).", "Our DFT code, RPA@r²SCAN dielectric matrix at one q-point with its ground state (22 atoms, 4 k-points, 1,491 empty bands, 150 eV screening cutoff): 36 s on 16 vCPUs (AMD EPYC).", "Our DFT code, DD-RSH-CAM single point (22 atoms, 25 k-points): 44 s on 16 vCPUs (AMD EPYC).", "Our DFT code, DD-RSH-CAM's screened stand-in single point with band energies (22 atoms, 25 k-points, bands at 4 k-points): 71 s on 16 vCPUs (AMD EPYC).", "Our DFT code, r²SCAN single point (22 atoms, 36 k-points): 7 s on 4 vCPUs (AMD EPYC).", "Our DFT code, HSE06 single point with band energies (22 atoms, 25 k-points, bands at 4 k-points): 77 s on 16 vCPUs (AMD EPYC).", "Our DFT code, r²SCAN single point with band energies (22 atoms, 64 k-points, bands at 4 k-points): 10 s on 4 vCPUs (AMD EPYC).", "Our DFT code, r²SCAN DFPT Γ-point phonons, permittivity and Born charges with their ground state (22 atoms, 36 k-points, further k-points of its own for the field's response): 47 s on 16 vCPUs (Intel Xeon).", "pydefect, finite-size charge corrections, 12 runs: 2 to 3 s each on 4 vCPUs, summing to 25 s.", "Its runs, timed or not, include those on the perfect crystal, and the semilocal search for the defect's structures."]}}